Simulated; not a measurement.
{"formula": "Hf2FeSi2", "space_group": "P4/mbm", "property": "electric field gradients and quadrupole couplings", "method": {"name": "r²SCAN", "program": "dft", "known_error": "In our tests on 74 crystals, none a known magnet or with a U, 83 quadrupole couplings lay typically 10% from the measured ones, but small ones can be far off, and in four salts with nearly degenerate d orbitals Fe's Mössbauer splittings were mostly 1.6 to 3 times too large."}, "notes": ["The gradients are for atoms at rest. Vzz is the tensor's principal value of largest size. A coupling is the size of eQVzz/h, for the isotope's tabulated quadrupole moment Q (Stone, IAEA, INDC(NDS)-0833, 2021).", "Spin–orbit coupling is left out, which can move the gradients at and beside Hf. In our tests it moved some heavy elements' by next to nothing, and Bi's in Bi₂Se₃ by over half.", "The gradients are those of the magnetic state, whose order, uneven filling of the orbitals or slight distortion can give a site a gradient or an asymmetry that the structure's symmetry forbids. Where it makes a site's atoms differ, the largest is given. An NQR line leaves out the hyperfine field of that order, which would split it.", "The remaining notes are on the crystal's structure and ground state.", "r²SCAN puts the magnetic metals Cr, Fe and Co too low in energy beside many of their compounds, so one that has been made can seem unstable, most of all where that element is among its competing phases.", "r²SCAN can give a metal moments that are too large, or that the real one lacks, and can choose the wrong order."], "caution": "Some of these results are doubtful; see the notes after them.", "values": {"sites": {"Hf": {"Vzz_1e21_V_per_m2": -7.3, "asymmetry": 0.66, "Vzz_axis": "at right angles to c", "isotope": "177Hf", "quadrupole_coupling_size_MHz": 595, "highest_NQR_line_MHz": 122}, "Fe": {"Vzz_1e21_V_per_m2": -2.11, "asymmetry": 0.0}, "Si": {"Vzz_1e21_V_per_m2": -1.81, "asymmetry": 0.9}}}, "structure": {"cell": {"a": 6.349, "c": 3.93}, "sites": [["Hf", "4g", 0.1741, 0.6741, 0], ["Fe", "2b", 0, 0, 0.5], ["Si", "4h", 0.3686, 0.8686, 0.5]], "relaxed_in": "r²SCAN", "starting_structure": "a calculated one from the Alexandria database"}, "ground_state": {"method": "r²SCAN", "program": "dft", "energy_above_hull_meV_per_atom": 49, "magnetic_order": "antiferromagnetic"}, "notes_on_the_results": {"notes": ["At Fe and Si, a coarser mesh of k-points may change the gradient by up to a quarter, or by 0.04 × 10²¹ V/m² where it is small.", "Where the asymmetry is near 1, Vzz's sign and axis say little.", "The remaining notes are on the crystal's structure and ground state.", "Another structure of this formula, one from Alexandria in space group C2/m, lies 41 meV per atom below the crystal."]}, "run_times": {"this_property": ["r²SCAN single point with electric field gradients, 2 runs (10 atoms, spin-polarised): 19 s (1,100 k-points) and 41 s (2,430 k-points) on 16 vCPUs (AMD EPYC)."]}}